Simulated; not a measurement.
{"formula": "CdSb", "space_group": "Pbca", "property": "relaxed structure and ground state", "method": {"name": "SCAN", "program": "VASP 6.6.1", "in_general": "The crystal is relaxed with density functional theory in VASP, a plane-wave PAW code, using SCAN, a meta-GGA functional, with spin. DFT starts from a learned potential's guess (PET-MAD or PET-OMat) where that lies near the starting structure, and from the starting structure too where the guess goes far. A few collinear magnetic orders are tried wherever a moment survives, and the relaxation keeps the starting symmetry unless such an order lowers it. All this is at 0 K, for perfectly ordered crystals, without zero-point energy, spin–orbit coupling, a Hubbard U or long-range dispersion forces. VASP gives the energies, forces and stresses, and our own optimiser moves the atoms and the cell, with the stress corrected for the finite cutoff."}, "values": {"volume_Å3_per_atom": 28.67, "density_g_per_cm3": 6.78, "formation_energy_eV_per_atom": -0.063, "band_gap_eV": 0.0, "magnetic_order": "none"}, "structure": {"cell": {"a": 6.497, "b": 8.227, "c": 8.583}, "sites": [["Cd", "8c", 0.047, 0.1184, 0.1334], ["Sb", "8c", 0.1391, 0.5758, 0.8965]], "relaxed_in": "SCAN", "starting_structure": "a measured one from the Crystallography Open Database", "before_relaxation": {"space_group": "Pbca", "cell": {"a": 6.471, "b": 8.253, "c": 8.526}, "sites": [["Cd", "8c", 0.044, 0.119, 0.128], ["Sb", "8c", 0.136, 0.572, 0.892]]}}, "measured": ["Measured at an unlisted temperature: a = 6.471 Å, b = 8.253 Å and c = 8.526 Å (Wyckoff, Crystal Structures, volume 1, 1963; COD 9008881). The relaxed volume is 0.8% larger. In the measured cell, the relaxed fractional coordinates put every atom within 0.06 Å of its measured place."], "notes_on_the_results": {"notes": ["Relaxed CdSb: space group Pbca, 16 atoms in the primitive cell, 28.67 Å³ per atom, 6.78 g/cm³", "Neighbours: Cd has 4 Sb at 2.80 to 3.10 Å and 1 Cd at 3.07 Å. Sb has 4 Cd at 2.80 to 3.10 Å and 1 Sb at 2.82 Å.", "Formation energy: −0.063 eV per atom, from hcp Cd (space group P6_3/mmc) and rhombohedral Sb (space group R-3m).", "Magnetism: no moments survive from a start with parallel spins.", "Band gap (SCAN): none, or under 0.05 eV, as the valence and conduction bands touch or nearly do. The density of states at the Fermi level, averaged over about 0.1 eV, is under 0.02 per eV per atom."]}, "run_times": {"this_calculation": ["VASP, SCAN single point (16 atoms, 3×3×3 k-mesh, spin-polarised, light settings): 13 min on 4 vCPUs (Intel Xeon).", "VASP, SCAN single point, 2 runs (16 atoms): 6.9 min (64 k-points) and 8.5 min (54 k-points) on 16 vCPUs (AMD EPYC).", "The learned potential PET-OMat, finite-difference Hessian to precondition DFT's relaxation (16 atoms): 15 s on 4 vCPUs (AMD EPYC).", "VASP, SCAN relaxation (16 atoms, 24 k-points, 4 steps): 15 min on 16 vCPUs (AMD EPYC).", "VASP, SCAN single point with band energies (16 atoms, 54 k-points, bands at 421 k-points): 66 min on 16 vCPUs (Intel Xeon).", "Together these used 27 vCPU-hours."]}}